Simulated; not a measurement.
{"formula": "IrAl", "space_group": "Pm-3m", "property": "relaxed structure and ground state", "method": {"name": "r²SCAN", "program": "ABINIT 10.8.3", "in_general": "The crystal is relaxed with density functional theory in ABINIT, a plane-wave PAW code, using r²SCAN, a meta-GGA functional, with spin. DFT starts from a learned potential's guess (PET-MAD or PET-OMat) where that lies near the starting structure, and from the starting structure too where the guess goes far. A few collinear magnetic orders are tried wherever a moment survives, and the relaxation keeps the starting symmetry unless such an order lowers it. All this is at 0 K, for perfectly ordered crystals, without zero-point energy, spin–orbit coupling, a Hubbard U or long-range dispersion forces. ABINIT's PAW files are the JTH set, which was made with PBE."}, "values": {"volume_Å3_per_atom": 13.45, "density_g_per_cm3": 13.54, "formation_energy_eV_per_atom": -1.035, "band_gap_eV": 0.0, "magnetic_order": "none"}, "structure": {"cell": {"a": 2.996}, "sites": [["Ir", "1a", 0, 0, 0], ["Al", "1b", 0.5, 0.5, 0.5]], "relaxed_in": "r²SCAN", "starting_structure": "a calculated one from the Open Quantum Materials Database", "before_relaxation": {"space_group": "Pm-3m", "cell": {"a": 2.998}, "sites": [["Ir", "1a", 0, 0, 0], ["Al", "1b", 0.5, 0.5, 0.5]]}}, "notes_on_the_results": {"notes": ["Relaxed IrAl: space group Pm-3m, 2 atoms in the primitive cell, 13.45 Å³ per atom, 13.54 g/cm³", "Neighbours: Ir has 8 Al at 2.59 Å and 6 Ir at 3.00 Å. Al has 8 Ir at 2.59 Å and 6 Al at 3.00 Å.", "Formation energy: −1.035 eV per atom, from fcc Ir (space group Fm-3m) and fcc Al (space group Fm-3m).", "Magnetism: no moments. No lower state came from starting with parallel spins.", "Band gap (r²SCAN): none, so it is a metal. Its electrons could fill whole bands, but these overlap the next by at least 1.85 eV. The density of states at the Fermi level, averaged over about 0.1 eV, is 0.19 per eV per atom."]}, "run_times": {"this_calculation": ["The learned potential PET-MAD, first guess at the structure, which DFT may not use (2 atoms): 12 s on 4 vCPUs (AMD EPYC).", "ABINIT, r²SCAN single point, 3 runs (2 atoms, light settings): from 26 s (1,458 k-points) to 43 s (1,458 k-points, spin-polarised) on 16 vCPUs, summing to 1.7 min.", "The learned potential PET-OMat, finite-difference Hessian to precondition DFT's relaxation, 2 runs (2 atoms): 10 to 12 s each on 4 vCPUs (AMD EPYC).", "ABINIT, r²SCAN relaxation, 2 runs (2 atoms): 33 s (4,000 k-points, 1 step) and 37 s (13×13×13 k-mesh, 2 steps) on 16 vCPUs (AMD EPYC).", "ABINIT, r²SCAN single point with band energies (2 atoms, 1,458 k-points, bands at 146 k-points): 32 s on 16 vCPUs (AMD EPYC).", "Together these used 57 vCPU-minutes."]}}